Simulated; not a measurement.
{"formula": "BaAgBi3", "space_group": "Pmn2_1", "property": "Bader charges", "method": {"name": "r²SCAN+rVV10, with Bader's analysis of the density", "program": "our DFT code", "known_error": "In our tests on over 100 crystals, our DFT code's and VASP's mean charges of an element differed by 0.01 e in the median, and by about 0.3 e at most, in perchlorates, where our DFT code's match a calculation with all the electrons."}, "notes": ["Sites are numbered by element in the order of the structure's list, and are given only where an element's atoms differ by 0.05 e or more.", "A Bader charge is not an oxidation state: in a salt it's usually smaller, and in an alloy it also counts how the atoms share the space.", "Our own script averages the atoms' charges, and gives any maximum of the density on a bond between two like atoms of a non-metal or metalloid to those atoms.", "Electrons between the atoms, as in an electride, count as an atom's unless the density has a maximum there.", "The values leave out spin–orbit coupling."], "values": {"mean_charges_e": {"Ba": 1.28, "Ag": -0.28, "Bi": -0.33}, "charges_of_unlike_sites_e": {"Bi1": -0.27, "Bi2": -0.36}, "mean_basin_volumes_Å3": {"Ba": 28.8, "Ag": 25.2, "Bi": 36.4}}, "structure": {"cell": {"a": 6.847, "b": 6.914, "c": 6.891}, "sites": [["Ba", "2a", 0, 0.2326, 0], ["Ag", "2a", 0, 0.6283, 0.3222], ["Bi", "2a", 0, 0.9133, 0.6207], ["Bi", "4b", 0.2451, 0.2912, 0.479]], "relaxed_in": "r²SCAN+rVV10", "starting_structure": "a calculated one from the Alexandria database"}, "ground_state": {"method": "r²SCAN+rVV10", "program": "our DFT code", "energy_above_hull_meV_per_atom": 93, "magnetic_order": "none"}, "run_times": {"this_property": ["Our DFT code, r²SCAN+rVV10 single point with Bader charges (10 atoms, 250 k-points): 23 s on 16 vCPUs (AMD EPYC)."]}}